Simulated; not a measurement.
{"formula": "CuAlSeS", "space_group": "I2_12_12_1", "property": "point defect", "of": {"defect": "Se on S's site"}, "method": {"name": "HSE06 supercell at one k-point, with the atoms held where r²SCAN left them after a search in PBEsol, and corrected for its size", "program": "VASP 6.6.1, with our DFT code for the band gap and the permittivities, and pydefect 0.10.1 for the correction"}, "notes": ["Charges from +2 to −2 were calculated, in a supercell of 48 atoms whose images lie 10.2 Å apart. There, at one mean-value k-point, away from Γ, VASP relaxed 14 defect structures with PBEsol, and then, with r²SCAN, the best at each charge that the defect held. A relaxation stops, often at its first step in the second functional, once it is predicted to gain under 4 meV more in the first or 8 meV in the second, and that gain is counted. One that runs out of steps may have up to 50 meV left. The size correction (after Kumagai and Oba) uses a static permittivity of 8.3 to 8.6 by axis.", "VASP then ran HSE06 on one of the defect's structures and on the perfect cell, with the atoms held. Those are the states that were stable in r²SCAN or might become so, and the hybrid hasn't tested any other charge. The valence-band top is the perfect cell's highest level, moved by r²SCAN's step from its k-point to the true top, and the gap of 2.6 eV is HSE06's by our DFT code.", "An electron that might trap itself beside it wasn't sought. Only the nearest neighbours are listed, so longer bonds may be left out.", "The remaining notes are on the crystal's structure and ground state.", "r²SCAN puts Cu's and Ag's filled d levels too high, so such a compound's gap is typically 0.6 to 1.1 eV too narrow, and can close."], "caution": "Some of these results are doubtful; see the notes after them.", "structure": {"cell": {"a": 5.447, "b": 5.436, "c": 10.765}, "sites": [["Cu", "4c", 0, 0.25, 0.1395], ["Al", "4c", 0, 0.25, 0.6297], ["Se", "4b", 0.25, 0.4978, 0], ["S", "4a", 0.2614, 0, 0.25]], "relaxed_in": "r²SCAN", "starting_structure": "a calculated one from the Materials Project"}, "values": {"host_band_gap_eV": 2.62, "stable_charges": [0], "transition_levels": []}, "ground_state": {"method": "r²SCAN", "program": "our DFT code", "energy_above_hull_meV_per_atom": 9, "magnetic_order": "none"}, "notes_on_the_results": {"notes": ["The defect is neutral at every Fermi level, with no level found in the gap. No positive state was found to be stable in the gap. No negative state was found to be stable in the gap.", "Counting from the valence-band top, the study from r²SCAN's energies, in the same gap, has no level in the gap.", "At a charge of 0, it has 2 Al at 2.39 Å and 2 Cu at 2.42 Å, where S had 2 Al at 2.28 Å and 2 Cu at 2.30 Å.", "HSE06 often makes so wide a gap too narrow, by a few tenths of an eV or, in the widest, by over 2 eV, so levels may lie further from one edge or both than is given, and one just inside the true gap may be missed."], "on_the_method": {"known_error": "This sort of defect wasn't checked systematically, but donors' levels deeper than 0.1 eV were 0.3 eV from measured ones on average, and anion vacancies' 0.5 eV."}}, "run_times": {"this_property": ["Our DFT code, r²SCAN single point (8 atoms, 72 k-points): 6 s on 4 vCPUs (AMD EPYC 9R45).", "Our DFT code, HSE06 single point with band energies (8 atoms, 75 k-points, bands at 3 k-points): 55 s on 16 vCPUs (AMD EPYC).", "Our DFT code, r²SCAN single point with band energies (8 atoms, 128 k-points, bands at 4 k-points): 11 s on 4 vCPUs (AMD EPYC).", "Our DFT code, r²SCAN DFPT Γ-point phonons, permittivity and Born charges with their ground state (8 atoms, 96 k-points, further k-points of its own for the field's response): 32 s on 16 vCPUs (AMD EPYC).", "pydefect, finite-size charge corrections, 11 runs: 1 to 2 s each on 4 vCPUs (AMD EPYC), summing to 21 s.", "Its runs, timed or not, include those on the perfect crystal, and the semilocal search for the defect's structures."]}}